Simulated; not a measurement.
{"formula": "GdZnAsO", "space_group": "P4/nmm", "property": "magnetic ground state among collinear orders", "method": {"name": "r²SCAN", "program": "dft", "known_error": "On compounds whose moments are Gd's in our tests, it told rightly whether a magnet has a net moment or is an antiferromagnet in 74 of 88, and gave a net moment to 14 of the 68 antiferromagnets. Its competing phases and elements may have used one too. Put on one zero, their energies agreed within 0.13 meV per atom in nine of ten, but about one magnetic run in fifty ended in another state."}, "notes": ["The moments are spins alone, and a site's is that within a sphere whose radius is about 0.4 of its atom's shortest bond.", "The gap in r²SCAN is typically 20 to 30% too narrow, by our tests."], "caution": "Some of these results are doubtful; see the notes after them.", "values": {"magnetic_order": "antiferromagnetic", "kind_of_order_is_decided_in_this_method": true, "net_moment_μB_per_formula_unit": 0.0, "site_moments_μB": {"Gd": [6.85, -6.85]}, "list_of_orders": [{"order": "spins opposed in all of the Gd–Gd pairs at 3.60 Å, none at 3.97 Å and none at 7.24 Å", "energy_meV_per_magnetic_atom": -5.0}, {"order": "the ground state's order (spins opposed in all of the Gd–Gd pairs at 3.60 Å, none at 3.97 Å and all at 7.24 Å)", "energy_meV_per_magnetic_atom": -5.0}, {"order": "spins opposed in half of the Gd–Gd pairs at 3.60 Å, all at 3.97 Å and half at 7.24 Å", "energy_meV_per_magnetic_atom": -4.7}, {"order": "spins opposed in half of the Gd–Gd pairs at 3.60 Å, half at 3.97 Å and half at 7.24 Å", "energy_meV_per_magnetic_atom": -3.5}, {"order": "parallel spins", "energy_meV_per_magnetic_atom": 0}]}, "structure": {"origin_choice": 2, "cell": {"a": 3.967, "c": 8.923}, "sites": [["Gd", "2c", 0.25, 0.25, 0.3738], ["Zn", "2a", 0.75, 0.25, 0], ["As", "2c", 0.25, 0.25, 0.822], ["O", "2b", 0.75, 0.25, 0.5]], "relaxed_in": "r²SCAN", "starting_structure": "a calculated one from the Materials Project"}, "ground_state": {"method": "r²SCAN", "program": "dft", "energy_above_hull_meV_per_atom": 0}, "notes_on_the_results": {"notes": ["By their coarse meshes of k-points, the list's energies can be several meV off.", "Spins are opposed in all of the Gd–Gd pairs at 3.60 Å and in none at 3.97 Å. The spins form alternating (001) layers, 2.2 to 6.7 Å apart.", "This is the lowest state found from seven collinear starts. The list's distances and energies, per Gd, are from rougher runs with fewer k-points, on the structure relaxed from parallel spins. With the full k-points, and relaxed only where that promised a gain, this state lies 5.0 meV per Gd below parallel spins. Relaxing this order promised next to no gain, so its structure is the one to which the parallel start relaxed. The list leaves out further states, from −2.2 up."]}}